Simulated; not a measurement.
{"molecule": "TeMeCl", "what": "The cross section and rate for the ionisation of chloro(methyl)tellurium by electrons, with its polarisability, in the gas", "formula": "CH3ClTe", "ligands": {"Me": "methyl"}, "about": "Each species is calculated as one molecule in vacuum, in its lowest form found. Molecules are chosen to fill series, and some have never been made.", "series": ["The ions of MMeCl, in the gas", "The ions of TeClX, in the gas", "The ions of TeMeX, in the gas", "The ions of TeMe₂₋ₙClₙ, in the gas"], "method": {"structure": "The lowest form found of the neutral, a singlet, from starts that the learned potential OrbMol-v2 proposed. It was relaxed in ωB97X-D3(BJ), in PySCF.", "cross_section": "The binary-encounter-Bethe (BEB) model of Kim and Rudd (Phys. Rev. A 50, 3954), a formula with no fitted constant, on the binding and kinetic energies of Hartree–Fock orbitals from PySCF 2.15.1. Those are in def2-TZVP. The level with the largest share (93%) of the orbital that ωB97X-D3(BJ)'s ion lacks is moved to ωB97M-V's vertical ionisation energy, as is any that lies above that, and the others keep Hartree–Fock's energies, which are often too deep. The rates depend strongly on those levels, so they're rougher than the peak. It's the total over all the ions that a collision gives, but leaves out excitation followed by autoionisation. Orbitals of like energies are listed together. Atoms beyond Ne have that basis uncontracted, and SBKJC core potentials, after Huo and Kim (Chem. Phys. Lett. 319, 576). Ionisation from those cores is left out.", "on_G₀W₀'s_levels": "The same sum, on ωB97X-D3(BJ)'s orbitals in that basis, with their binding energies from PySCF's G₀W₀ (density-fitted, by analytic continuation), and with no level moved. Each estimates a band of the photoelectron spectrum, without spin–orbit coupling, though beyond about 20 eV a real band often breaks up into satellites. Levels that DFT puts deeper than 40 eV only keep DFT's energies, and are marked so. A level's make-up is Löwdin's, in the free atoms' orbitals.", "dipole_and_polarisability": "ωB97M-V without its VV10 term, in PySCF, with all electrons in x2c-TZVPPall and diffuse functions. The polarisability is the electronic part alone, from the dipole in small static fields."}, "checks_against_measurements": ["On 13 measured peak cross sections of main-group molecules (etchants, CO2 and halides of Si, Ga, Ge and Sn), BEB on Hartree–Fock's levels is off by a mean of 1.54 Å² (20.6%), and it misses the limits that were set beforehand (20% in values, 50% in their differences, and 85% of those with the right sign). Its mean signed error is -9.8%, and its largest is 3.71 Å². Its differences between related molecules are 38% off, and 10 of the 11 that are clearly not zero have the right sign. On those 13, BEB on G₀W₀'s levels is off by 22.7%, and misses the limits too. On 7 more (alcohols, oxides of nitrogen and C2H2), which are too few to judge, the two are off by 12.5% and 20.6%, or 16.1% and 19.5% with a rough value for SiMe4.", "The rates, and the cross sections away from the peak, aren't checked.", "On 240 measured photoelectron bands up to 20 eV, of 50 small closed-shell molecules with no metal (matched in order), G₀W₀ is off by a mean of 0.24 eV (1.6%) and at most 1.0 eV, which passes the limit of 3% that was set beforehand. On 58 measured first bands of closed shells, many with heavy atoms, G₀W₀ is off by a mean of 0.15 eV (1.3%) and at most 0.5 eV, which passes the limit of 3% that was set beforehand. Radicals' aren't checked.", "On 16 measured polarisabilities (of hydrides, halides, three metallocenes and OsO4), ωB97M-V is off by a mean of 0.31 Å³ (3.6%), which passes the limit of 6% that was set beforehand, as do its trends. It had no case like this one, so this counts as unchecked."], "vertical_ionisation_energy_eV": {"ωB97M-V": 8.38, "PBE0-D3(BJ)": 8.3, "r²SCAN-D4": 8.22, "B2GP-PLYP-D3(BJ)": 8.32, "CCSD(T)": 8.39}, "Hartree–Fock_orbitals_[binding_eV,kinetic_eV,electrons]": [[8.3, 14.6, 2, "moved to the ionisation energy"], [11.2, 22.2, 2], [12.9, 21.3, 4], [13.7, 21.6, 2], [16.2, 25.3, 4], [21.0, 15.6, 2], [26.7, 30.0, 2], [29.5, 13.7, 2], [306.4, 435.9, 2]], "BEB_cross_section_Å²": {"10 eV": 0.509, "12 eV": 1.19, "15 eV": 2.71, "20 eV": 5.37, "30 eV": 8.74, "50 eV": 11.0, "70 eV": 11.2, "100 eV": 10.5, "200 eV": 7.86, "500 eV": 4.41, "1000 eV": 2.62}, "its_peak": {"eV": 62, "Å²": 11.3}, "BEB_rate_coefficient_for_Maxwellian_electrons_m³_per_s": {"kT = 2 eV": {"value": 6.3e-16, "with_the_methods'_highest_and_lowest_ionisation_energies": [6.3e-16, 7e-16]}, "kT = 3 eV": {"value": 4e-15, "with_the_methods'_highest_and_lowest_ionisation_energies": [3.9e-15, 4.2e-15]}, "kT = 5 eV": {"value": 2.1e-14, "with_the_methods'_highest_and_lowest_ionisation_energies": [2.1e-14, 2.2e-14]}, "kT = 10 eV": {"value": 9.3e-14, "with_the_methods'_highest_and_lowest_ionisation_energies": [9.3e-14, 9.4e-14]}}, "on_G₀W₀'s_levels": {"G₀W₀_levels_[binding_eV,kinetic_eV,electrons,make-up]": [[8.2, 15.3, 2, "84% Te 5p"], [10.9, 23.7, 2, "47% Cl 3p, 21% Te 5p"], [12.0, 21.3, 2, "86% Cl 3p"], [12.3, 20.7, 2, "60% Cl 3p, 24% Te 5p"], [13.0, 22.0, 2, "50% Cl 3p, 21% Te 5p"], [15.2, 25.3, 4, "57% C 2p, 34% H 1s"], [19.1, 17.4, 2, "55% Te 5s"], [23.3, 29.3, 2, "45% C 2s, 30% H 1s"], [25.1, 13.5, 2, "76% Cl 3s"], [280.3, 435.5, 2, "99% C 1s", "DFT's"]], "BEB_cross_section_Å²": {"10 eV": 0.56, "12 eV": 1.3, "15 eV": 3.1, "20 eV": 6.08, "30 eV": 9.78, "50 eV": 12.2, "70 eV": 12.2, "100 eV": 11.4, "200 eV": 8.49, "500 eV": 4.74, "1000 eV": 2.81}, "its_peak": {"eV": 60, "Å²": 12.3}, "BEB_rate_coefficient_for_Maxwellian_electrons_m³_per_s": {"kT = 2 eV": 7.2e-16, "kT = 3 eV": 4.5e-15, "kT = 5 eV": 2.4e-14, "kT = 10 eV": 1e-13}, "agreement": "Its first level, at 8.25 eV, is 1% below ωB97M-V's vertical ionisation energy without its spin–orbit shift. Its peak is 10% above that on Hartree–Fock's levels, and its rate at kT = 3 eV is 14% above theirs."}, "in_ωB97M-V": {"dipole_moment_D": 2.45, "mean_polarisability_Å³": 10.2}, "atoms_in_ωB97X-D3(BJ)_Å": "Te 0.000 0.000 0.000; C -0.308 -0.197 -2.085; H -1.375 -0.207 -2.294; H 0.186 0.621 -2.604; H 0.138 -1.148 -2.381; Cl -1.062 2.067 0.141", "run_times": ["ωB97X-D3(BJ) relaxations of a neutral species, with its vibrations, and its single points in four functionals and with spin–orbit coupling, and its ions at that structure, its Hartree–Fock orbitals and its dipole in small fields, in PySCF (6 atoms): 314 s on 4 vCPUs (AMD EPYC).", "ωB97X-D3(BJ) single points of a neutral and its cation, with the neutral's Hartree–Fock orbitals and G0W0 levels, in PySCF (6 atoms): 35 s on 4 vCPUs (Intel Xeon)."]}